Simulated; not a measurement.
{"material": "amorphous SiO₂/largely crystalline HfO₂ with an oxide layer of 75% Ge and 25% Sr", "family": "dipole layers between amorphous silica and largely crystalline hafnia", "design": {"dopant": "Ge", "codopant": "Sr", "share": 25}, "added_cations_1e14_per_cm2": {"Ge": 5.44, "Sr": 1.81}, "method": "Learned potentials made this structure. NEP89 quenched the two films, and PET-MAD relaxed them, and then, with every mass set to 25 u, melted the middle of the stack at 5000 K, held it at 3200 K for 4.5 ps, cooled it to 1400 K in 9 ps and then to 100 K, and relaxed it. r²SCAN at 500 eV (PAW, Γ point, dipole correction) then relaxed it for up to 12 steps, towards 0.12 eV/Å. Atoms tagged 0 stayed where the potentials put them, and those tagged 2 moved as one body. The undoped stacks' and crystalline oxides' values were calculated beforehand in the DFT code, with the same PAW files. A threshold shift is the vacuum step of a blank, which is the same stack with a layer of HfO₂, less this stack's.", "check_against_measurements": "This method missed its check: for six elements, differences between mean shifts were 0.32 V off, where 0.25 was allowed and predicting no change gives 0.44. That supports a large change's direction, and not its size. The other quantities are unchecked. No measured shift was compared for Ge. Measured with Sr alone, in other stacks: the most negative of five caps of unknown dose (Kirsch et al., Applied Physics Letters, 2008), whose shifts were 0.25 to 0.6 V in size (Sivasubramani et al., VLSI Symposium 2007).", "limits": "There is no silicon channel, gate metal or fixed charge, and the layer was put at the interface by hand. The potentials have no explicit long-range electrostatics. PET-MAD's energies favour large dipoles more than r²SCAN's do, so it probably exaggerates differences between layers. The slab's free faces can set its gap. The melt's height is fixed by an assumed volume for each oxide, which the added thickness mostly repeats.", "note": "This is one small glass. Its step scatters from glass to glass by 0.6 to 1.2 V, depending on the layer, so only the mean of many is a prediction. A state's shares are as the DFT code divides it among the atoms, and another division would give other shares.", "zero_of_the_shifts": "The blank only adds HfO₂ to HfO₂, which should shift nothing, yet its vacuum step lies 0.26 ± 0.05 V from that of the stack with no layer, for an unknown cause. So the zero of these shifts is unsure by about that much, and those from the blank were mostly more negative than the measured ones.", "threshold_shift_of_all_cells_V": {"mean": -0.5, "standard_error": 0.07, "cells": 128, "mean_from_the_stack_with_no_layer": -0.235}, "r2SCAN": {"vacuum_step_hafnia_less_silica_eV": -0.81, "slab_gap_eV": 3.79, "highest_filled_state_shares": {"Si": 0.0, "O": 0.95, "Hf": 0.0, "Ge": 0.03, "Sr": 0.01}, "lowest_empty_state_shares": {"Si": 0.05, "O": 0.59, "Hf": 0.07, "Ge": 0.27, "Sr": 0.02}, "threshold_shift_V": -0.438, "largest_force_left_eV_per_angstrom": 0.2, "dopants": {"Ge": {"effective_coordination_number": 3.94, "oxygen_bond_angstrom": 1.75, "share_of_its_oxygens_on_Si": 0.35, "share_of_its_oxygens_on_Hf": 0.35}, "Sr": {"effective_coordination_number": 4.93, "oxygen_bond_angstrom": 2.477, "share_of_its_oxygens_on_Si": 0.64, "share_of_its_oxygens_on_Hf": 0.27}}, "Si_O_Si_bridges": 42, "oxygens_on_one_Si": 12, "O_O_bonds": 0}, "structure_from_the_learned_potentials": {"cell_angstrom": [10.5, 10.5, 29.0], "elements": "Si O O O O O O Si O Si O O Si O Si Si O O O O O O O Si O Si Si Si O Si O O Si O Si O O O Si Si O O O O O O Si Si O O O O O O Si Si O O O O O Si Si O O O O Si O Si O Si Hf O O Hf O O Hf Hf Hf O O Hf O O Hf O O O O O O Hf Hf O O Hf O O O O O O O O Hf O O Hf O O Hf Hf O O Hf O O O O O O Hf O Hf O O O Hf O O O Hf Hf Hf Hf O O O O O Hf Hf O O Ge O Ge O O Ge O Ge O O O O O O O Sr Ge O Ge Sr", "tags": "1110101010101110100110010101011000111110100101100001110011010011010000012111122211122211212122121112111211122212212212112221211112122121212122221111111111111111111111", "positions_angstrom": [[6.592, 2.93, 10.822], [2.449, 10.305, 10.969], [0.035, 5.97, 13.731], [4.388, 4.452, 6.094], [2.248, 7.896, 12.074], [7.135, 4.186, 6.027], [1.211, 2.542, 12.249], [8.097, 5.47, 6.403], [5.182, 3.713, 10.976], [2.338, 1.19, 5.839], [6.533, 1.705, 9.754], [5.652, 2.505, 7.472], [5.515, 7.09, 9.647], [7.034, 6.514, 9.847], [9.625, 5.551, 12.441], [0.326, 8.301, 8.464], [7.84, 9.316, 11.178], [5.387, 7.601, 8.072], [7.51, 8.94, 7.006], [5.441, 8.207, 10.798], [5.868, 0.324, 15.768], [2.685, 3.723, 7.807], [7.8, 0.941, 7.596], [1.142, 3.575, 11.006], [9.202, 10.196, 5.45], [3.723, 0.785, 10.86], [0.176, 9.542, 5.782], [4.04, 4.819, 11.238], [9.549, 5.746, 5.702], [2.383, 1.869, 13.149], [9.123, 6.938, 11.726], [5.148, 8.707, 5.81], [6.307, 1.23, 8.244], [0.181, 9.492, 7.396], [1.6, 8.916, 11.093], [4.002, 5.191, 12.896], [9.436, 8.177, 9.326], [4.39, 6.067, 10.261], [7.374, 5.122, 9.114], [5.132, 10.328, 6.067], [7.042, 2.379, 12.261], [1.743, 5.409, 5.867], [5.978, 4.854, 8.308], [2.552, 4.364, 10.888], [0.517, 6.892, 7.674], [3.47, 1.695, 9.506], [5.554, 5.644, 16.532], [0.481, 6.482, 6.1], [0.49, 7.967, 5.314], [2.345, 2.781, 5.381], [3.814, 0.568, 5.521], [6.153, 9.236, 13.167], [1.52, 8.466, 9.511], [10.462, 4.646, 11.352], [2.765, 4.144, 6.236], [6.256, 7.944, 6.742], [7.687, 3.968, 10.186], [5.786, 7.026, 15.752], [8.501, 5.274, 7.978], [3.665, 1.739, 12.174], [6.557, 0.323, 5.404], [7.849, 10.387, 6.335], [6.203, 9.413, 11.594], [10.458, 9.211, 11.505], [1.267, 0.123, 5.209], [1.04, 2.759, 9.58], [5.297, 0.058, 7.692], [2.272, 2.344, 8.552], [1.971, 1.234, 7.422], [5.749, 4.013, 6.918], [7.004, 6.656, 6.123], [9.163, 8.356, 10.905], [10.037, 2.254, 23.356], [4.771, 0.365, 19.529], [1.905, 2.414, 18.217], [0.575, 5.977, 19.713], [4.393, 2.442, 18.117], [3.639, 4.003, 23.782], [2.197, 7.501, 22.26], [4.788, 5.751, 23.348], [3.144, 4.044, 18.609], [10.026, 7.604, 19.691], [0.178, 7.025, 16.499], [10.035, 5.753, 23.364], [6.037, 5.752, 21.763], [6.079, 0.501, 23.73], [0.596, 2.155, 19.709], [9.612, 4.882, 19.02], [8.887, 7.504, 23.791], [7.24, 0.605, 20.05], [8.891, 0.51, 23.79], [7.246, 9.42, 18.043], [8.888, 4.002, 23.786], [4.786, 9.248, 23.354], [3.151, 0.718, 18.26], [0.787, 9.246, 21.779], [9.565, 2.346, 18.394], [8.62, 3.998, 17.662], [10.006, 9.514, 17.836], [0.83, 4.004, 23.728], [4.795, 4.585, 15.541], [7.066, 2.219, 17.805], [2.057, 5.807, 18.28], [3.315, 9.25, 21.966], [7.126, 7.394, 20.093], [1.926, 0.446, 13.74], [3.292, 7.52, 18.456], [8.566, 2.254, 21.966], [0.831, 0.503, 23.729], [7.452, 7.503, 22.257], [1.74, 4.0, 20.152], [3.639, 7.501, 23.781], [10.038, 9.252, 23.366], [6.005, 5.724, 19.668], [8.565, 9.255, 21.979], [3.311, 5.752, 21.965], [8.59, 0.492, 18.406], [0.794, 2.252, 21.773], [7.136, 3.97, 20.003], [9.983, 0.395, 19.913], [0.785, 5.756, 21.777], [3.318, 2.25, 21.972], [6.08, 4.008, 23.729], [5.836, 2.266, 19.586], [3.64, 0.499, 23.785], [5.931, 9.117, 19.59], [7.163, 3.023, 15.093], [3.179, 8.594, 15.243], [4.585, 4.126, 19.971], [7.453, 0.504, 22.262], [2.239, 9.241, 18.288], [8.564, 5.754, 21.976], [6.079, 7.498, 23.725], [0.654, 9.208, 19.632], [7.45, 4.004, 22.257], [6.356, 8.936, 16.288], [4.786, 2.251, 23.361], [4.891, 8.71, 17.76], [6.04, 2.258, 21.778], [2.15, 5.349, 15.356], [0.829, 7.504, 23.738], [6.04, 9.247, 21.772], [2.201, 4.001, 22.256], [2.202, 0.5, 22.258], [1.983, 0.613, 20.062], [5.189, 0.088, 11.012], [7.035, 1.569, 16.073], [2.85, 2.881, 14.341], [8.109, 3.042, 13.528], [6.862, 5.18, 17.449], [8.347, 4.72, 13.031], [2.161, 9.954, 15.207], [8.54, 0.729, 16.311], [9.902, 8.597, 16.341], [4.643, 7.407, 19.903], [9.802, 4.475, 16.14], [2.693, 0.603, 16.377], [0.408, 9.49, 15.212], [9.394, 1.986, 13.696], [2.034, 7.554, 20.16], [8.3, 8.531, 15.64], [9.166, 10.227, 13.617], [0.388, 5.644, 15.41], [4.535, 5.762, 17.855], [3.411, 4.498, 14.457], [4.184, 7.731, 13.32]]}, "structure_after_r2SCAN": {"cell_angstrom": [10.5, 10.5, 29.0], "elements": "Si O O O O O O Si O Si O O Si O Si Si O O O O O O O Si O Si Si Si O Si O O Si O Si O O O Si Si O O O O O O Si Si O O O O O O Si Si O O O O O Si Si O O O O Si O Si O Si Hf O O Hf O O Hf Hf Hf O O Hf O O Hf O O O O O O Hf Hf O O Hf O O O O O O O O Hf O O Hf O O Hf Hf O O Hf O O O O O O Hf O Hf O O O Hf O O O Hf Hf Hf Hf O O O O O Hf Hf O O Ge O Ge O O Ge O Ge O O O O O O O Sr Ge O Ge Sr", "tags": "1110101010101110100110010101011000111110100101100001110011010011010000012111122211122211212122121112111211122212212212112221211112122121212122221111111111111111111111", "positions_angstrom": [[6.592, 2.941, 10.766], [2.434, 10.394, 10.79], [0.108, 5.988, 13.48], [4.388, 4.452, 6.094], [2.117, 8.118, 12.142], [7.135, 4.186, 6.027], [1.263, 2.651, 12.087], [8.097, 5.47, 6.403], [5.194, 3.753, 10.895], [2.338, 1.19, 5.839], [6.512, 1.672, 9.76], [5.652, 2.505, 7.472], [5.537, 7.119, 9.646], [7.036, 6.505, 9.852], [9.642, 5.705, 12.219], [0.326, 8.301, 8.464], [7.8, 9.441, 11.231], [5.387, 7.601, 8.072], [7.51, 8.94, 7.006], [5.496, 8.18, 10.87], [5.61, 0.735, 15.326], [2.685, 3.723, 7.807], [7.8, 0.941, 7.596], [1.108, 3.655, 10.839], [9.202, 10.196, 5.45], [3.738, 0.823, 10.79], [0.176, 9.542, 5.782], [4.0, 4.828, 11.057], [9.549, 5.746, 5.702], [2.376, 1.926, 13.008], [9.231, 7.135, 11.586], [5.148, 8.707, 5.81], [6.307, 1.23, 8.244], [0.181, 9.492, 7.396], [1.545, 9.06, 11.047], [3.852, 5.217, 12.672], [9.391, 8.324, 9.266], [4.363, 6.125, 10.169], [7.372, 5.124, 9.1], [5.132, 10.328, 6.067], [7.129, 2.431, 12.189], [1.743, 5.409, 5.867], [5.978, 4.854, 8.308], [2.537, 4.388, 10.612], [0.517, 6.892, 7.674], [3.52, 1.765, 9.465], [5.572, 5.934, 16.021], [0.481, 6.482, 6.1], [0.49, 7.967, 5.314], [2.345, 2.781, 5.381], [3.814, 0.568, 5.521], [6.016, 9.325, 13.231], [1.499, 8.424, 9.532], [10.44, 4.749, 11.133], [2.765, 4.144, 6.236], [6.256, 7.944, 6.742], [7.705, 3.93, 10.108], [5.737, 7.274, 15.172], [8.501, 5.274, 7.978], [3.705, 1.764, 12.107], [6.557, 0.323, 5.404], [7.849, 10.387, 6.335], [6.174, 9.453, 11.64], [10.427, 9.484, 11.354], [1.267, 0.123, 5.209], [0.978, 2.728, 9.491], [5.297, 0.058, 7.692], [2.272, 2.344, 8.552], [1.971, 1.234, 7.422], [5.749, 4.013, 6.918], [7.004, 6.656, 6.123], [9.153, 8.559, 10.842], [10.068, 2.618, 22.7], [4.745, 0.719, 18.92], [1.857, 2.81, 17.541], [0.617, 6.28, 19.09], [4.362, 2.764, 17.494], [3.67, 4.366, 23.127], [2.227, 7.865, 21.605], [4.818, 6.114, 22.693], [3.168, 4.403, 17.957], [10.01, 7.851, 19.054], [0.106, 7.198, 16.181], [10.066, 6.117, 22.708], [6.068, 6.116, 21.108], [6.11, 0.864, 23.074], [0.51, 2.636, 19.021], [9.943, 4.642, 18.825], [8.918, 7.868, 23.135], [7.234, 0.914, 19.43], [8.921, 0.874, 23.135], [7.179, 9.745, 17.369], [8.919, 4.365, 23.13], [4.816, 9.612, 22.698], [3.099, 1.098, 17.691], [0.817, 9.61, 21.123], [9.538, 2.516, 17.582], [8.504, 4.216, 17.497], [9.885, 9.747, 17.282], [0.861, 4.368, 23.073], [4.793, 4.769, 15.171], [7.022, 2.515, 17.304], [2.055, 6.15, 17.652], [3.345, 9.614, 21.311], [7.121, 7.766, 19.434], [1.796, 0.483, 13.426], [3.234, 7.922, 17.685], [8.597, 2.618, 21.311], [0.861, 0.867, 23.073], [7.483, 7.867, 21.601], [1.932, 4.344, 19.538], [3.669, 7.865, 23.126], [10.068, 9.616, 22.71], [5.947, 6.142, 19.021], [8.596, 9.619, 21.324], [3.342, 6.115, 21.31], [8.545, 0.745, 17.801], [0.824, 2.616, 21.118], [7.26, 4.337, 19.309], [9.981, 0.77, 19.273], [0.816, 6.12, 21.121], [3.348, 2.614, 21.316], [6.11, 4.372, 23.073], [5.767, 2.578, 18.991], [3.67, 0.863, 23.129], [5.898, 9.453, 18.914], [7.061, 3.422, 14.761], [2.975, 8.514, 15.188], [4.68, 4.451, 19.302], [7.484, 0.868, 21.607], [2.143, 9.62, 17.7], [8.595, 6.118, 21.32], [6.109, 7.862, 23.069], [0.6, 9.537, 19.034], [7.481, 4.368, 21.601], [6.312, 9.29, 15.538], [4.816, 2.615, 22.706], [4.865, 9.069, 17.078], [6.07, 2.622, 21.123], [2.102, 5.374, 15.154], [0.86, 7.867, 23.083], [6.07, 9.611, 21.116], [2.232, 4.365, 21.6], [2.233, 0.864, 21.602], [1.966, 1.024, 19.434], [5.162, 0.066, 10.982], [6.848, 1.897, 15.59], [2.823, 2.906, 14.217], [8.12, 3.423, 13.332], [6.858, 5.548, 16.974], [8.227, 5.059, 12.709], [2.056, 9.953, 14.916], [8.294, 0.908, 15.617], [9.751, 8.698, 15.885], [4.609, 7.785, 19.195], [9.662, 4.749, 15.94], [2.686, 0.775, 15.815], [0.324, 9.559, 14.798], [9.594, 2.662, 13.526], [2.024, 7.888, 19.502], [8.23, 8.645, 15.084], [9.468, 10.879, 13.318], [0.346, 5.752, 15.183], [4.511, 6.13, 17.275], [3.335, 4.533, 14.237], [4.082, 7.667, 13.209]]}, "run_times": ["melt and quench of 2 cells with the learned potential PET-MAD, 64 runs (166 atoms): 2,012 to 7,295 s each on 4 vCPUs (AMD EPYC, Intel Xeon).", "r²SCAN relaxation, 128 runs (166 atoms): 103 to 1,021 s each on 16 vCPUs (AMD EPYC, Intel Xeon).", "HSE06 single point, 4 runs (166 atoms): 735 to 802 s each on 16 vCPUs (AMD EPYC, Intel Xeon)."]}